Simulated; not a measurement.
{"formula": "Rb2AgTaS4", "space_group": "Fddd", "property": "relaxed structure and formation energy", "method": {"name": "r²SCAN+rVV10", "program": "dft", "known_error": "On compounds with a large volume per atom in our tests, it missed measured formation enthalpies by 0.06 eV per atom and volumes by 1.7% on average. Its competing phases and elements may have used one too. Put on one zero, their energies agreed within 0.13 meV per atom in nine of ten, but about one magnetic run in fifty ended in another state."}, "notes": ["A learned potential took the relaxation's first steps, and DFT finished it. No distortion of lower symmetry was looked for, except any that an order of spins or orbitals brings, so the crystal may be unstable against one.", "The values with spin–orbit coupling rest on a further run, with no atom moved. All the others leave it out.", "The hull is built from a list of measured and predicted phases of these elements, in the same method. Most of those were relaxed by a learned potential and then loosely by DFT, which in a few left the potential's cell as it was.", "In our tests the cohesive energies of 22 transition metals missed by 0.4 eV per atom on average, and a compound carries its elements' errors in proportion.", "The formation energy is relative to bcc Rb, fcc Ag, bcc Ta and orthorhombic S₈.", "Our list of phases has no other structure of this formula, so none was compared.", "r²SCAN+rVV10 puts Cu's and Ag's filled d levels too high, so such a compound's gap is typically 0.6 to 1.1 eV too narrow, and can close."], "values": {"formation_energy_eV_per_atom": -1.21, "energy_above_hull_meV_per_atom": 0, "cohesive_energy_eV_per_atom": 4.39, "band_gap_eV": 2.81, "gap_is_direct": true, "least_direct_gap_eV": 2.81, "density_g_per_cm3": 4.21, "volume_Å3_per_atom": 28.98, "magnetic_order": "none", "formation_energy_with_spin_orbit_eV_per_atom": -1.208, "band_gap_with_spin_orbit_eV": 2.79, "least_direct_gap_with_spin_orbit_eV": 2.79, "dimensions_of_bonding": 3, "is_polar": false, "nearest_neighbours_Å": {"Ta–S": 2.29, "Ag–S": 2.54, "Rb–S": 3.42}, "neighbours": {"Rb": "8 S at 3.42 to 3.76 Å", "Ag": "4 S at 2.54 Å and 2 Ta at 2.96 Å [AgS₄ tetrahedron, angles 97 to 117°]", "Ta": "4 S at 2.29 Å and 2 Ag at 2.96 Å [TaS₄ tetrahedron]", "S": "1 Ta at 2.29 Å, 1 Ag at 2.54 Å (Ta–S–Ag 75°) and 4 Rb at 3.42 to 3.76 Å"}, "lowest_mixture_of_other_formulas": [{"formula": "Rb3Ag3Ta2S8", "space_group": "C2/c", "share_of_atoms": 0.667, "formation_energy_eV_per_atom": -1.05, "structure_is_by_analogy": true}, {"formula": "Rb3TaS4", "space_group": "Pnma", "share_of_atoms": 0.333, "formation_energy_eV_per_atom": -1.5, "structure_is_from": "the Materials Project"}], "energy_above_that_mixture_meV_per_atom": -10}, "measured": ["Measured at an unlisted temperature: a = 5.953 Å, b = 13.560 Å and c = 23.500 Å (Klepp and Gabl, European Journal of Solid State Inorganic Chemistry 34, 1119, 1997; COD 4027811). The relaxed volume is 2.2% smaller. In the measured cell, the relaxed fractional coordinates put every atom within 0.03 Å of its measured place.", "Measured: volume 29.64 Å³/atom (diffraction)."], "structure": {"origin_choice": 2, "cell": {"a": 5.923, "b": 13.451, "c": 23.282}, "sites": [["Rb", "16g", 0.125, 0.125, 0.4443], ["Ag", "8a", 0.125, 0.125, 0.125], ["Ta", "8b", 0.125, 0.125, 0.625], ["S", "32h", 0.09, 0.274, 0.9322]], "relaxed_in": "r²SCAN+rVV10", "before_relaxation": {"source": "a measured one from the Crystallography Open Database", "space_group": "Fddd", "origin_choice": 2, "cell": {"a": 5.953, "b": 13.56, "c": 23.5}, "sites": [["Rb", "16g", 0.125, 0.125, 0.4452], ["Ag", "8a", 0.125, 0.125, 0.125], ["Ta", "8b", 0.125, 0.125, 0.625], ["S", "32h", 0.0872, 0.275, 0.9315]]}}, "notes_on_the_results": {"notes": ["Through its 4 S, Ag shares edges with 2 Ta. Through its 4 S, Ta shares edges with 2 Ag. That count leaves out Rb.", "The relaxed crystal is itself among the listed phases, one from the Materials Project, and the Materials Project or the COD lists a sample in its space group.", "No moments survive from a start with parallel spins.", "The band gap is direct, at a point near k = (0.48, 0, 0). Here k is in the reciprocal axes of the conventional cell."]}, "run_times": {"relaxation_and_ground_state": ["r²SCAN+rVV10 single point, 3 runs (16 atoms): from 8 s (20 k-points) to 50 s (120 k-points) on 4 vCPUs (Intel Xeon), summing to 79 s.", "r²SCAN+rVV10 relaxation (16 atoms, 20 k-points, 6 steps): 13 s on 4 vCPUs (AMD EPYC 9R45).", "r²SCAN+rVV10 single point with band energies, 2 runs (16 atoms, 20 k-points): 30 s (bands at 45 k-points) and 54 s (bands at 46 k-points) on 4 vCPUs (Intel Xeon).", "r²SCAN+rVV10 single point with band energies (16 atoms, 20 k-points, bands at 36 k-points): 5 s on 16 vCPUs (AMD EPYC 9R45).", "r²SCAN+rVV10+SOC single point with band energies (16 atoms, 20 k-points, bands at 11 k-points): 15 s on 16 vCPUs (AMD EPYC).", "Together these used 17 vCPU-minutes."]}}